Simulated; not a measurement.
{"formula": "YCu12", "space_group": "I4/mmm", "property": "Bader charges", "method": {"name": "r²SCAN, with Bader's analysis of the density", "program": "our DFT code", "known_error": "In our tests on over 100 crystals, our DFT code's and VASP's mean charges of an element differed by 0.01 e in the median, and by about 0.3 e at most, in perchlorates, where our DFT code's match a calculation with all the electrons."}, "notes": ["Sites are numbered by element in the order of the structure's list, and are given only where an element's atoms differ by 0.05 e or more.", "A Bader charge is not an oxidation state: in a salt it's usually smaller, and in an alloy it also counts how the atoms share the space.", "Our own script averages the atoms' charges, and gives any maximum of the density on a bond between two like atoms of a non-metal or metalloid to those atoms.", "Electrons between the atoms, as in an electride, count as an atom's unless the density has a maximum there."], "values": {"mean_charges_e": {"Y": 1.78, "Cu": -0.15}, "charges_of_unlike_sites_e": {"Cu1": -0.18, "Cu2": -0.06, "Cu3": -0.21}, "mean_basin_volumes_Å3": {"Y": 14.6, "Cu": 12.8}}, "structure": {"cell": {"a": 8.376, "c": 4.783}, "sites": [["Y", "2a", 0, 0, 0], ["Cu", "8f", 0.25, 0.25, 0.25], ["Cu", "8i", 0.3558, 0, 0], ["Cu", "8j", 0.2761, 0.5, 0]], "relaxed_in": "r²SCAN", "starting_structure": "a calculated one, made by putting other elements into a structure from the Materials Project or the Crystallography Open Database and relaxing it with the learned potential PET-OMat"}, "ground_state": {"method": "r²SCAN", "program": "our DFT code", "energy_above_hull_meV_per_atom": 15, "magnetic_order": "none"}, "run_times": {"this_property": ["Our DFT code, r²SCAN single point with Bader charges (13 atoms, 648 k-points): 44 s on 4 vCPUs (AMD EPYC)."]}}